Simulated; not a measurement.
{"formula": "La3WO7", "space_group": "P2_1/m", "property": "surface energy and band edges", "of": {"face": "(0 1 0)", "terminations": ["La2O3, with 2 O at 1.67 Å beneath it as cut", "2 O, with LaW at 0.27 Å beneath it as cut"]}, "method": {"name": "r²SCAN+U (U = 3 eV on W) on a slab", "program": "dft", "known_error": "Magnets with a gap are untested, and on ten faces of other crystals ionisation energies were on average 0.8 eV too low in r²SCAN and 0.4 eV off in HSE06, and up to 1.7 and 1.1 too low. No slab in those tests had a U."}, "notes": ["Those differ slightly, which adds to the error of any difference between the runs, and can by itself fail a check.", "The slab was started in the crystal's magnetic order, and no other was tried at the face.", "The moments are sizes, for each element's outermost atoms, however deep those lie. Each is within a sphere whose radius is about 0.4 of its atom's shortest bond, so a change in that bond at the face changes the value by that alone.", "The cut breaks 14.3 La–O (2.43 to 2.55 Å) and 2.4 W–O (2.01 Å) bonds per nm², for the two new faces together.", "The slab's two sides differ, so its energy and stress are their means, and any pair of numbers is in the order of the terminations.", "In the slab's middle, the orbitals that have a U started from the crystal's own filling. Near its faces they went on from a thinner slab's, which had started from that too. The free atoms were slightly shaken. The outer ions' other fillings weren't searched, and one may lie lower.", "The slab is bare and stoichiometric. A learned potential (PET-OMat) chose its cut and starting positions, from which r²SCAN+U relaxed it, with its middle held. A reconstruction may have been missed.", "The values leave out spin–orbit coupling.", "The remaining notes are on the crystal's structure and ground state.", "The gap in r²SCAN+U may be too narrow, but a U on Mo or W can also open a gap in a crystal that is really a metal.", "The magnetic orders were compared without spin–orbit coupling, which is strong on W, and can change which is lowest.", "r²SCAN+U can choose the wrong magnetic order, or give one to a crystal that really has none.", "A U can give moments to a compound with one d electron that really has none, as it does the metal SrVO₃, and VO₂, whose ions really pair.", "With a U, an order of the d orbitals can distort a crystal far more than it really does."], "caution": "Some of these results are doubtful; see the notes after them.", "structure": {"cell": {"a": 6.674, "b": 7.773, "c": 6.779, "beta": 111.59}, "sites": [["La", "2a", 0, 0, 0], ["La", "2e", 0.0828, 0.25, 0.5278], ["La", "2e", 0.5269, 0.25, 0.0772], ["W", "2d", 0.5, 0, 0.5], ["O", "2e", 0.1501, 0.25, 0.8885], ["O", "2e", 0.4281, 0.25, 0.4345], ["O", "2e", 0.9023, 0.25, 0.1631], ["O", "4f", 0.2007, 0.538, 0.4503], ["O", "4f", 0.4269, 0.5329, 0.1839]], "relaxed_in": "r²SCAN+U (U = 3 eV on W)", "starting_structure": "a calculated one from the Alexandria database", "slab": {"atoms": 66, "thickness_A": 23.3, "surface_cell": {"a": 6.67, "b": 6.78, "gamma": 111.6}}}, "values": {"mean_surface_energy_J_per_m2": 1.14, "ionisation_energy_eV": [2.28, 4.07], "electron_affinity_eV": [0.77, 2.56], "mean_tensile_surface_stress_averaged_over_directions_N_per_m": -0.1, "outer_atoms_move_out_from_slab_middle_A": [{"La": -0.17, "O": -0.1}, {"O": {"least": -0.2, "greatest": -0.03}}], "moment_within_spheres_of_topmost_atoms_μB": [{"W": 0.41}, {"W": 0.34}], "their_moment_within_spheres_in_the_crystal_μB": [{"W": 0.41}, {"W": 0.41}]}, "ground_state": {"method": "r²SCAN+U", "program": "dft", "energy_above_hull_meV_per_atom": 10, "magnetic_order": "antiferromagnetic"}, "notes_on_the_results": {"notes": ["A calculation of the band edges in HSE06 failed.", "The surface stress isn't converged with thickness: a thinner slab gives 0.2 N/m.", "The remaining notes are on the crystal's structure and ground state.", "The crystal's relaxation began in space group Cmcm with 22 atoms in the primitive cell, and didn't keep that symmetry.", "The lowest calculated mixture of competing phases rests on the fitted energy of W, with which that metal's compounds are usually off by 0.1 eV for each of its atoms, and seldom by over 0.3. Alloys and other metal-rich compounds of W are left out in r²SCAN+U, and one of them might lower the mixture."]}, "run_times": {"this_property": ["The learned potential PET-OMat, first guess at the structure, which DFT may not use (22 atoms): 15 s on 4 vCPUs (Intel Xeon).", "The learned potential PET-OMat, screening and relaxations of candidate slabs, 3 runs (at most 96 atoms): from 4.6 min (1 face) to 13 min (13 faces) on 16 vCPUs (AMD EPYC), summing to 23 min.", "r²SCAN+U single point, 18 runs (spin-polarised): from 12 s (22 atoms, 36 k-points) to 5.7 min (132 atoms, 6 k-points, cell with vacuum) on 16 vCPUs (AMD EPYC), summing to 32 min.", "r²SCAN+U relaxation in a fixed cell, 11 runs (spin-polarised): from 37 s (22 atoms, 36 k-points, 6 steps) to 15 min (132 atoms, 6 k-points, cell with vacuum, 9 steps) on 16 vCPUs, summing to 61 min.", "r²SCAN+U single point with band energies, 5 runs (spin-polarised): from 10 s (22 atoms, 3×3×3 k-mesh, bands at 1 k-point) to 13 min (132 atoms, 6 k-points, bands at 17 k-points, cell with vacuum) on 16 vCPUs (AMD EPYC), summing to 28 min.", "HSE06 single point with band energies (22 atoms, 3×3×3 k-mesh, bands at 6 k-points, spin-polarised): 67 s on 16 vCPUs (AMD EPYC).", "PBEsol+U single point, 2 runs (22 atoms, 8 k-points, spin-polarised): 13 s each on 4 vCPUs (AMD EPYC).", "PBEsol+U search for the lowest filling of the orbitals (22 atoms, 8 k-points, spin-polarised, light settings): 89 s on 4 vCPUs (AMD EPYC).", "HSE06 single point with band energies (22 atoms, 3×3×3 k-mesh, bands at 7 k-points, spin-polarised): 8.6 min on 16 vCPUs (AMD EPYC).", "HSE06 single point, 2 runs (88 atoms, 2 k-points, spin-polarised, cell with vacuum): 54 to 68 min each on 32 vCPUs (AMD EPYC).", "HSE06 single point (44 atoms, 4 k-points, spin-polarised, cell with vacuum): 31 min on 16 vCPUs (AMD EPYC).", "HSE06 single point, with its SCF unconverged, 2 runs (44 atoms, 4 k-points, spin-polarised, cell with vacuum): 9.4 to 19 min each on 16 vCPUs (AMD EPYC).", "Together these used 122 vCPU-hours.", "These runs were for 4 cuts of its faces together."]}}